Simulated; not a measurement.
{"formula": "LiHgVO4", "space_group": "P-42_1m", "property": "band gap", "method": {"name": "HSE06, without phonons or spin–orbit coupling, but for the values that name the coupling", "program": "dft", "known_error": "In our tests on 25 oxides of early transition metals to which it gave 2 to 4 eV, HSE06 missed the measured gap, mostly an edge of absorption, by 0.4 eV on average, and was usually too wide."}, "notes": ["HSE06's band edges were sought on its k-mesh, at points where the ground state's bands lie at or near their edges, and where its own levels pointed to a narrower gap. So a place that symmetry doesn't fix is usually taken from those bands, and is only rough.", "The change that spin–orbit coupling makes to the gap is from HSE06 made self-consistent with it.", "Coordinates of k are in the reciprocal axes of the conventional cell."], "structure": {"cell": {"a": 4.748, "c": 8.396}, "sites": [["Li", "2a", 0, 0, 0], ["Hg", "2c", 0, 0.5, 0.3478], ["V", "2c", 0, 0.5, 0.7658], ["O", "4e", 0.2055, 0.7055, 0.882], ["O", "4e", 0.2979, 0.7979, 0.362]], "relaxed_in": "r²SCAN+rVV10", "starting_structure": "a calculated one, made by putting other elements into a structure from the Materials Project or the Crystallography Open Database and relaxing it with the learned potential PET-OMat"}, "values": {"band_gap_eV": 3.9, "gap_type": "indirect", "valence_top_at": "near k = (0.37, 0, 0.5)", "conduction_bottom_at": "Z", "least_direct_gap_eV": 4.02, "least_direct_gap_at": "Γ", "band_gap_with_spin_orbit_eV": 3.86, "least_direct_gap_with_spin_orbit_eV": 3.96}, "ground_state": {"method": "r²SCAN+rVV10", "program": "dft", "energy_above_hull_meV_per_atom": 15, "band_gap_eV": 2.8, "band_gap_with_spin_orbit_eV": 2.76, "magnetic_order": "none"}, "run_times": {"this_property": ["HSE06 single point with band energies, 2 runs (14 atoms): 6 s (18 k-points, bands at 3 k-points) and 33 s (75 k-points, bands at 6 k-points) on 16 vCPUs.", "HSE06+SOC single point with band energies (14 atoms, 18 k-points, bands at 3 k-points): 2.1 min on 16 vCPUs (Intel Xeon).", "Together these used 45 vCPU-minutes."]}}